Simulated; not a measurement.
{"formula": "V2NiSi", "space_group": "P4/mmm", "property": "electric field gradients and quadrupole couplings", "method": {"name": "r²SCAN", "program": "our DFT code", "known_error": "In our tests on 74 crystals, none a known magnet or with a U, 83 quadrupole couplings lay typically 10% from the measured ones, but small ones can be far off, and in four salts with nearly degenerate d orbitals Fe's Mössbauer splittings were mostly 1.6 to 3 times too large."}, "notes": ["The gradients are for atoms at rest. Vzz is the tensor's principal value of largest size. A coupling is the size of eQVzz/h, for the isotope's tabulated quadrupole moment Q (Stone, IAEA, INDC(NDS)-0833, 2021).", "The gradient at Ni is less sure than the known error says. In our repeats of gradients over 0.3 × 10²¹ V/m² that passed our other checks, our DFT code's and VASP's sizes differed by over a quarter at 17 of 48 sites of Ni and 12 of 44 of Ir, against 4% of all others.", "The gradients are those of the magnetic state, whose order, uneven filling of the orbitals or slight distortion can give a site a gradient or an asymmetry that the structure's symmetry forbids. Where it makes a site's atoms differ, the largest is given. An NQR line leaves out the hyperfine field of that order, which would split it.", "The remaining notes are on the crystal's structure and ground state.", "r²SCAN can give a metal moments that are too large, or that the real one lacks, and can choose the wrong order."], "caution": "Some of these results are doubtful; see the notes after them.", "structure": {"cell": {"a": 3.491, "c": 3.997}, "sites": [["V", "2e", 0, 0.5, 0.5], ["Ni", "1a", 0, 0, 0], ["Si", "1c", 0.5, 0.5, 0]], "relaxed_in": "r²SCAN", "starting_structure": "a calculated one from the Alexandria database"}, "values": {"sites": {"V": {"Vzz_1e21_V_per_m2": 1.86, "asymmetry": 0.73, "Vzz_axis": "at right angles to c", "isotope": "51V", "quadrupole_coupling_size_MHz": 2.34, "highest_NQR_line_MHz": 0.473}, "Ni": {"Vzz_1e21_V_per_m2": -4.67, "asymmetry": 0.0, "isotope": "61Ni", "quadrupole_coupling_size_MHz": 18.3, "highest_NQR_line_MHz": 9.14}, "Si": {"Vzz_1e21_V_per_m2": -2.18, "asymmetry": 0.0}}}, "ground_state": {"method": "r²SCAN", "program": "our DFT code", "energy_above_hull_meV_per_atom": 51, "magnetic_order": "antiferromagnetic"}, "notes_on_the_results": {"notes": ["By Löwdin's projections, V's d orbitals hold 4.06 electrons, and dxy + dx²−y² − (dxz + dyz)/2 − dz² is −0.02, with z along the axis of Vzz. These counts move charge from anions to cations, so they compare only between sites with like neighbours, and to about 0.03 electron. A positive imbalance makes Vzz more positive, but uneven p orbitals, which aren't counted, often outweigh it.", "At Ni and Si, a coarser mesh of k-points may change the gradient by up to a quarter, or by 0.04 × 10²¹ V/m² where it is small."]}, "run_times": {"this_property": ["Our DFT code, r²SCAN single point with electric field gradients, 2 runs (8 atoms, spin-polarised): 29 s (1,960 k-points) and 51 s (4,046 k-points) on 16 vCPUs (AMD EPYC).", "Our DFT code, r²SCAN single point (8 atoms, 2,352 k-points, spin-polarised): 33 s on 16 vCPUs (AMD EPYC).", "Together these used 30 vCPU-minutes."]}}